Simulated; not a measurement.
{"formula": "InVO4", "space_group": "Cmcm", "property": "an insulator's gap by GW with its levels iterated, and r²SCAN's screening held", "method": {"name": "evGW₀, starting from the crystal as relaxed in r²SCAN", "program": "VASP 6.6.1; our DFT code", "as_run": ["evGW₀, by VASP on top of our DFT code's G₀W₀, on the structure that r²SCAN relaxed in our DFT code, without spin–orbit coupling or phonons. The levels in G are iterated, while the orbitals and the screening stay r²SCAN's."], "by_quantity": ["band gap, least direct gap: evGW₀"], "in_general": "The quasiparticle levels are put back into the Green's function until they reproduce themselves, while the orbitals and the screening stay r²SCAN's. That suits s and p semiconductors, and fails where r²SCAN's bands are poor. Spin–orbit coupling and phonons are left out. On nine simple solids it missed measured gaps, with phonons' effect removed, by 0.1 eV on average and 0.4 at worst. Those tests extrapolated the basis, where this calculation takes our DFT code's correction for it, and their errors needn't hold where compact d or f levels form a band edge. Our DFT code calculates the first step and VASP the further cycles. Our own scripts extrapolate the first step in k-points, apply our DFT code's correction for the incomplete basis, add the cycles' change, and interpolate onto denser bands."}, "notes": ["evGW₀, by VASP on top of our DFT code's G₀W₀, on the structure that r²SCAN relaxed in our DFT code, without spin–orbit coupling or phonons. The levels in G are iterated, while the orbitals and the screening stay r²SCAN's."], "caution": "Some of these results are doubtful; see the notes after them.", "structure": {"cell": {"a": 5.745, "b": 8.523, "c": 6.645}, "sites": [["In", "4a", 0, 0, 0], ["V", "4c", 0, 0.3599, 0.25], ["O", "8f", 0, 0.248, 0.0458], ["O", "8g", 0.2431, 0.9752, 0.25]], "relaxed_in": "r²SCAN", "starting_structure": "a measured one from the Crystallography Open Database"}, "values": {"band_gap_by_evGW₀_in_eV": 5.64, "least_direct_gap_by_evGW₀_in_eV": 5.64}, "notes_on_the_results": {"notes": ["Band gap by evGW₀: 5.64 eV, direct, at the zone-boundary point k = (0, 1, 0). Other k-points, in another valley or along a flat band, lie so near an edge in energy that whether the gap is direct is too close to tell. Here k is in the reciprocal axes of the conventional cell.", "Between the two edge states r²SCAN gives a gap of 3.60 eV, one step of GW from it gives 5.18 and evGW₀ gives 5.64.", "One step keeps only the share Z of the correction, 0.75 at the top and 0.76 at the bottom.", "Convergence: the first step is our DFT code's, extrapolated in its k-mesh, and with that program's own correction for its incomplete basis, which VASP's cycles lack. What the cycles add to it is VASP's, on 8 k-points with the screening cut off at 100 eV. The numerical error is about ±0.27 eV, its largest part from the first step. That error's share from the basis isn't measured for this crystal, but is taken as 40% of G₀W₀'s correction for it, and at least 0.25 eV, with more for the cycles.", "The compact d levels of V converge very slowly with the basis in GW, so where they form a band edge, the gap rests on our DFT code's correction for that basis, and may be off by a few tenths of an eV. But its accuracy isn't established for V, where the error may be larger. Spin–orbit coupling on In can narrow the gap by tenths of an eV or more where its p or d states form a band edge, above all a degenerate one."], "on_the_method": {"caveats": ["The compact d levels of V converge very slowly with the basis in GW, so where they form a band edge, the gap rests on our DFT code's correction for that basis, and may be off by a few tenths of an eV. But its accuracy isn't established for V, where the error may be larger.", "The numerical error is about ±0.27 eV, its largest part from the first step. That error's share from the basis isn't measured for this crystal, but is taken as 40% of G₀W₀'s correction for it, and at least 0.25 eV, with more for the cycles."], "uncertainty_of_the_calculation": {"band gap": "0.27 eV"}}}, "run_times": {"this_calculation": ["Our DFT code, G₀W₀@r²SCAN quasiparticle energies with their ground state (12 atoms, 32 k-points, 419 bands, 100 eV screening cutoff): 11 min on 4 vCPUs (Intel Xeon).", "Our DFT code, G₀W₀@r²SCAN quasiparticle energies with their ground state (12 atoms, 64 k-points, 419 bands, 100 eV screening cutoff): 12 min on 16 vCPUs (Intel Xeon).", "Our DFT code, G₀W₀@r²SCAN quasiparticle energies without the basis correction, with their ground state (12 atoms, 64 k-points, 419 bands, 100 eV screening cutoff): 1.8 min on 4 vCPUs (Intel Xeon).", "Our DFT code, G₀W₀@r²SCAN quasiparticle energies with the basis correction, with their ground state (12 atoms, 64 k-points, 290 bands, 100 eV screening cutoff): 2.2 min on 4 vCPUs (Intel Xeon).", "Our DFT code, r²SCAN single point with band energies (12 atoms, 60 k-points, bands at 12 k-points): 10 s on 4 vCPUs (Intel Xeon)."]}}